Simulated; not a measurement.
{"series": "Competing phases: rutile TiO₂ with 1 Zn for Ti and 2 M for Ti in 16 formula units, in the lowest arrangement found, stress-free", "what_changes": "M", "about": "These values are gathered from the members' own records, and the series may have further members that aren't given here. A pair of members is compared in the methods that have both. The methods disagree on it if two put it in opposite orders, each by more than any stated margin, and it's otherwise too close to tell if one is within that margin. Signs are counted likewise. A percentage is null where the mean size is within the margin. Agreement between methods doesn't show that they're right.", "quantities": [{"quantity": "the anatase phase's energy over the rutile one's, in meV per formula unit", "methods_and_checks": ["DFT in VASP at 0 K, in small ordered cells, from structures that the learned potential PET-MAD proposed. Each functional has its own relaxations, but for HSE06, which is on the r²SCAN+rVV10 structures. Of the checks against measurements that bear on such cells, r²SCAN+rVV10 passed none and missed 1, as the members' records say. A doped cell is one arrangement in one shape of cell, either of which can decide the sign of a change. Every method here puts undoped anatase, brookite and α-PbO₂-type TiO₂ below rutile, though all three are measured to lie above it."], "members": [{"member": "Sb", "r²SCAN+rVV10": 55.3, "PBEsol": -7.1, "LDA": 25.2, "HSE06": -36.8}, {"member": "Ta", "r²SCAN+rVV10": 17.5, "PBEsol": -42.7, "LDA": -14.0, "HSE06": -76.6}], "agreement": {"margin": 1.5, "all methods": {"on_each_member's_sign": {"agree": 0, "disagree": 2}, "on_each_pair's_order": {"agree": 1, "disagree": 0}}, "PBEsol against r²SCAN+rVV10": {"on_each_member's_sign": {"agree": 0, "disagree": 2}, "on_each_pair's_order": {"agree": 1, "disagree": 0}, "mean_difference": -61.3, "mean_absolute_difference_as_percent_of_the_mean_size": 168.4, "mean_absolute_difference_in_changes_between_members_as_percent_of_their_mean_size": 5.8}, "LDA against r²SCAN+rVV10": {"on_each_member's_sign": {"agree": 1, "disagree": 1}, "on_each_pair's_order": {"agree": 1, "disagree": 0}, "mean_difference": -30.8, "mean_absolute_difference_as_percent_of_the_mean_size": 84.6, "mean_absolute_difference_in_changes_between_members_as_percent_of_their_mean_size": 3.7}, "HSE06 against r²SCAN+rVV10": {"on_each_member's_sign": {"agree": 0, "disagree": 2}, "on_each_pair's_order": {"agree": 1, "disagree": 0}, "mean_difference": -93.1, "mean_absolute_difference_as_percent_of_the_mean_size": 255.8, "mean_absolute_difference_in_changes_between_members_as_percent_of_their_mean_size": 5.3}}}, {"quantity": "the α-PbO₂-type phase's energy over the rutile one's, in meV per formula unit", "methods_and_checks": ["DFT in VASP at 0 K, in small ordered cells, from structures that the learned potential PET-MAD proposed. Each functional has its own relaxations, but for HSE06, which is on the r²SCAN+rVV10 structures. Of the checks against measurements that bear on such cells, r²SCAN+rVV10 passed none and missed 1, as the members' records say. A doped cell is one arrangement in one shape of cell, either of which can decide the sign of a change. Every method here puts undoped anatase, brookite and α-PbO₂-type TiO₂ below rutile, though all three are measured to lie above it."], "members": [{"member": "Sb", "r²SCAN+rVV10": -16.0, "PBEsol": -12.6, "LDA": -19.8, "HSE06": 1.0}, {"member": "Ta", "r²SCAN+rVV10": -27.0, "PBEsol": -21.6, "LDA": -28.5, "HSE06": -10.8}], "agreement": {"margin": 1.5, "all methods": {"on_each_member's_sign": {"agree": 1, "disagree": 0, "too_close_to_tell": 1}, "on_each_pair's_order": {"agree": 1, "disagree": 0}}, "PBEsol against r²SCAN+rVV10": {"on_each_member's_sign": {"agree": 2, "disagree": 0}, "on_each_pair's_order": {"agree": 1, "disagree": 0}, "mean_difference": 4.4, "mean_absolute_difference_as_percent_of_the_mean_size": 20.5, "mean_absolute_difference_in_changes_between_members_as_percent_of_their_mean_size": 18.2}, "LDA against r²SCAN+rVV10": {"on_each_member's_sign": {"agree": 2, "disagree": 0}, "on_each_pair's_order": {"agree": 1, "disagree": 0}, "mean_difference": -2.65, "mean_absolute_difference_as_percent_of_the_mean_size": 12.3, "mean_absolute_difference_in_changes_between_members_as_percent_of_their_mean_size": 20.9}, "HSE06 against r²SCAN+rVV10": {"on_each_member's_sign": {"agree": 1, "disagree": 0, "too_close_to_tell": 1}, "on_each_pair's_order": {"agree": 1, "disagree": 0}, "mean_difference": 16.6, "mean_absolute_difference_as_percent_of_the_mean_size": 77.2, "mean_absolute_difference_in_changes_between_members_as_percent_of_their_mean_size": 7.3}}}]}